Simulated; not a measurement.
{"formula": "Cs2LiFeH6", "space_group": "P-3m1", "property": "relaxed structure and formation energy", "method": {"name": "r²SCAN", "program": "dft", "known_error": "On compounds other than oxides and halides in our tests, it missed measured formation enthalpies by 0.06 eV per atom and volumes by 1.6% on average. Its competing phases and elements may have used any of our builds. Put on one zero, their energies agreed within 0.13 meV per atom in nine of ten, but about one magnetic run in fifty ended in another state."}, "notes": ["A learned potential took the relaxation's first steps, and DFT finished it. No distortion of lower symmetry was looked for, except any that an order of spins or orbitals brings, so the crystal may be unstable against one.", "The hull is built from a list of measured and predicted phases of these elements, in the same method. Most of those were relaxed by a learned potential and then loosely by DFT, which in a few left the potential's cell as it was.", "In our tests the cohesive energies of 22 transition metals missed by 0.4 eV per atom on average, and a compound carries its elements' errors in proportion.", "The formation energy leaves out zero-point energy, which matters with so much hydrogen.", "Our list of phases has no other structure of this formula, so none was compared.", "Its gap is called direct or indirect in the zone of the magnetic cell, which is twice as large as the crystal's primitive cell and folds its bands.", "r²SCAN can choose the wrong magnetic order, or give one to a crystal that really has none."], "caution": "Some of these results are doubtful; see the notes after them.", "values": {"formation_energy_eV_per_atom": -0.28, "energy_above_hull_meV_per_atom": 0, "cohesive_energy_eV_per_atom": 2.44, "band_gap_eV": 1.3, "gap_is_direct": false, "least_direct_gap_eV": 1.31, "density_g_per_cm3": 3.48, "volume_Å3_per_atom": 15.95, "magnetic_order": "antiferromagnetic", "kind_of_order_is_decided_in_this_method": true, "net_moment_μB_per_formula_unit": 0.0, "dimensions_of_bonding": 3, "is_polar": false, "nearest_neighbours_Å": {"Fe–H": 1.61, "Li–H": 1.95, "Cs–H": 3.14}, "neighbours": {"Cs": "12 H (6 at 3.14, 3 at 3.18 and 3 at 3.46 Å) [distorted CsH₁₂ anticuboctahedron]", "Li": "6 H at 1.95 Å", "Fe": "6 H at 1.61 Å [FeH₆ octahedron]", "H": "1 Fe at 1.61 Å, 1 Li at 1.95 Å and 4 Cs (2 at 3.14, 1 at 3.18 and 1 at 3.46 Å)"}, "shortest_distances_of_other_pairs_Å": {"Li–Fe": 2.42, "Cs–Li": 3.75, "Cs–Fe": 3.78}, "lowest_mixture_of_other_formulas": [{"formula": "Cs5Fe2H15", "space_group": "P1", "share_of_atoms": 0.55, "formation_energy_eV_per_atom": -0.175, "structure_is_from": "our own calculations"}, {"formula": "Li4FeH6", "space_group": "R-3c", "share_of_atoms": 0.275, "formation_energy_eV_per_atom": -0.402, "structure_is_by_analogy": true}, {"formula": "CsH", "space_group": "Fm-3m", "share_of_atoms": 0.15, "formation_energy_eV_per_atom": -0.26, "structure_is_from": "the Materials Project"}, {"formula": "Fe", "share_of_atoms": 0.025}], "energy_above_that_mixture_meV_per_atom": -34}, "structure": {"cell": {"a": 6.173, "c": 4.833}, "sites": [["Cs", "2d", "1/3", "2/3", 0.2396], ["Li", "1a", 0, 0, 0], ["Fe", "1b", 0, 0, 0.5], ["H", "6i", 0.1211, 0.8789, 0.6992]], "relaxed_in": "r²SCAN", "before_relaxation": {"source": "a calculated one, made by putting other elements into a structure from the Materials Project or the Crystallography Open Database and relaxing it with the learned potential PET-OMat", "space_group": "P-3m1", "cell": {"a": 6.22, "c": 4.839}, "sites": [["Cs", "2d", "1/3", "2/3", 0.2279], ["Li", "1a", 0, 0, 0], ["Fe", "1b", 0, 0, 0.5], ["H", "6i", 0.1214, 0.8786, 0.6988]]}}, "notes_on_the_results": {"notes": ["Through its 6 H, Li shares faces with 2 Fe. Through its 6 H, Fe shares faces with 2 Li. That count leaves out Cs.", "The formation energy is relative to bcc Cs, bcc Li, ferromagnetic bcc Fe and H₂ molecules.", "The relaxed crystal is itself among the listed phases, one built by analogy with a form of Cs₂LiMnH₆.", "In its magnetic order, a distortion strains the crystal by up to 0.3% and shifts atoms by up to 0.03 Å, which is averaged out in the structure that is given.", "Without a U, the gap in r²SCAN of a compound with moments on an open d shell can be several times too narrow."]}, "run_times": {"relaxation_and_ground_state": ["r²SCAN single point, 7 runs (10 atoms, spin-polarised): from 7 s (80 k-points) to 20 s (288 k-points, light settings) on 4 vCPUs (AMD EPYC), summing to 84 s.", "r²SCAN single point, 3 runs (spin-polarised): from 8 s (20 atoms, 144 k-points, light settings) to 13 s (10 atoms, 640 k-points) on 16 vCPUs (AMD EPYC), summing to 30 s.", "r²SCAN relaxation (10 atoms, 252 k-points, spin-polarised, 5 steps): 22 s on 16 vCPUs (Intel Xeon).", "r²SCAN single point (10 atoms, 243 k-points, light settings): 7 s on 4 vCPUs (AMD EPYC).", "r²SCAN single point, 7 runs (20 atoms, spin-polarised): from 9 s to 14 s (both of those: 144 k-points) on 16 vCPUs, summing to 78 s.", "r²SCAN relaxation (20 atoms, 36 k-points, spin-polarised, 5 steps): 10 s on 16 vCPUs (AMD EPYC).", "r²SCAN single point with band energies, 3 runs (20 atoms, 144 k-points, spin-polarised): from 10 s (bands at 15 k-points) to 16 s (bands at 54 k-points) on 16 vCPUs (AMD EPYC), summing to 41 s.", "Together these used 54 vCPU-minutes."]}}